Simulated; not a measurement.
{"formula": "Li2ZrF6", "space_group": "P-31m", "property": "the optical frequencies, with the atoms that move in each", "method": {"name": "lattice dynamics at Γ, starting from the crystal as relaxed in optB88-vdW", "program": "VASP 6.6.1", "run_in": "optB88-vdW", "as_run": ["VASP calculated the vibrations at Γ from displacements in optB88-vdW, for the relaxed crystal."], "in_general": "The harmonic frequencies at the zone centre of the primitive cell are calculated in the ground state's own method and magnetic order, for a metal or an insulator. They leave out the longitudinal shift, anharmonicity and the rest of the zone, so they can't show that a crystal is stable. Against 15 or more crystals' measurements, r²SCAN's and HSE06's highest frequency was typically 2 or 3% off, more if soft. Our DFT code gives the force constants, or VASP the forces on displaced atoms, from which our own scripts take them. The scripts impose the crystal's symmetry and the acoustic sum rule, and find the modes."}, "notes": ["VASP calculated the vibrations at Γ from displacements in optB88-vdW, for the relaxed crystal."], "values": {"lowest_optical_vibration_at_Γ_in_cm⁻¹": 164, "highest_vibration_at_Γ_without_the_longitudinal_shift_in_cm⁻¹": 566}, "structure": {"cell": {"a": 4.983, "c": 4.664}, "sites": [["Li", "2c", "1/3", "2/3", 0], ["Zr", "1b", 0, 0, 0.5], ["F", "6k", 0.3302, 0, 0.2437]], "relaxed_in": "optB88-vdW", "starting_structure": "a measured one from the Crystallography Open Database"}, "notes_on_the_results": {"notes": ["Optical vibrations at Γ in cm⁻¹, each with the element that has the largest share of its kinetic energy: 164 (69% F), 165 (×2, 100% F), 175 (×2, 76% F), 203 (86% F), 236 (×2, 91% F), 246 (×2, 100% F), 267 (100% F), 277 (86% Li), 294 (100% F), 311 (×2, 91% Li), 333 (76% Li), 383 (×2, 90% Li), 444 (×2, 72% F), 472 (×2, 90% F), 486 (55% F), 566 (100% F). In a polar crystal these are the transverse frequencies.", "Each element's frequency in cm⁻¹, if one of its atoms moved in every primitive cell, all in step, with the other atoms held, as a root mean square over sites and directions: Li 338, Zr 261 and F 312. The root mean square of all the frequencies at Γ, with the three acoustic ones as zero, is 313 cm⁻¹."]}, "run_times": {"this_calculation": ["VASP, optB88-vdW forces in one displaced cell for Γ phonons, 8 runs (9 atoms, 96 k-points): 41 to 92 s each on 16 vCPUs, summing to 10 min."]}}